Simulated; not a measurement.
{"formula": "MnSbSe2I", "space_group": "C2/m", "property": "relaxed structure and formation energy", "method": {"name": "r²SCAN+rVV10", "program": "dft", "known_error": "On layered crystals in our tests, it missed measured formation enthalpies by 0.08 eV per atom and volumes by 1.9% on average. Its competing phases and elements may have used one too. Put on one zero, their energies agreed within 0.13 meV per atom in nine of ten, but about one magnetic run in fifty ended in another state."}, "notes": ["A learned potential took the relaxation's first steps, and DFT finished it. No distortion of lower symmetry was looked for, except any that an order of spins or orbitals brings, so the crystal may be unstable against one.", "The values with spin–orbit coupling rest on a further run, with no atom moved and the spins started along c. All the others leave it out.", "The hull is built from a list of measured and predicted phases of these elements, in the same method. Most of those were relaxed by a learned potential and then loosely by DFT, which in a few left the potential's cell as it was.", "In our tests the cohesive energies of 22 transition metals missed by 0.4 eV per atom on average, and a compound carries its elements' errors in proportion.", "A label such as Mn1 counts that element's sites, in the structure's order.", "Our list of phases has no other structure of this formula, so none was compared.", "Its gap is called direct or indirect in the zone of the magnetic cell, which is twice as large as the crystal's primitive cell and folds its bands.", "Without a U, the gap in r²SCAN+rVV10 of a compound with moments on an open d shell can be several times too narrow.", "With spin–orbit coupling a gap in r²SCAN+rVV10 is usually too narrow, so it needn't be nearer the real one than the gap without.", "r²SCAN+rVV10 can choose the wrong magnetic order, or give one to a crystal that really has none."], "caution": "Some of these results are doubtful; see the notes after them.", "values": {"formation_energy_eV_per_atom": -0.594, "energy_above_hull_meV_per_atom": 0, "cohesive_energy_eV_per_atom": 3.22, "band_gap_eV": 1.23, "gap_is_direct": false, "least_direct_gap_eV": 1.25, "density_g_per_cm3": 5.69, "volume_Å3_per_atom": 26.96, "magnetic_order": "antiferromagnetic", "kind_of_order_is_decided_in_this_method": true, "net_moment_μB_per_formula_unit": 0.0, "formation_energy_with_spin_orbit_eV_per_atom": -0.585, "band_gap_with_spin_orbit_eV": 1.13, "dimensions_of_bonding": 2, "is_polar": false, "nearest_neighbours_Å": {"Sb–Se": 2.61, "Mn–Se": 2.64, "Mn–I": 2.82}, "neighbours": {"Mn1": "6 Se (2 at 2.64 and 4 at 2.77 Å) [MnSe₆ octahedron, angles 86 to 94°]", "Mn2": "2 Se at 2.74 Å and 4 I at 2.82 Å [MnSe₂I₄ octahedron]", "Sb": "5 Se (1 at 2.61, 2 at 2.74 and 2 at 3.15 Å)", "Se1": "2 Mn at 2.64 and 2.74 Å and 2 Sb at 2.74 Å", "Se2": "3 Sb (1 at 2.61 and 2 at 3.15 Å) and 2 Mn at 2.77 Å", "I": "2 Mn at 2.82 Å (91° apart)"}, "shortest_distances_of_other_pairs_Å": {"Mn–Sb": 3.92}, "lowest_mixture_of_other_formulas": [{"formula": "SbSeI", "space_group": "Pnma", "share_of_atoms": 0.6, "formation_energy_eV_per_atom": -0.366, "structure_is_from": "the Materials Project"}, {"formula": "MnSe", "space_group": "P6_3/mmc", "share_of_atoms": 0.4, "formation_energy_eV_per_atom": -0.93, "structure_is_from": "the Materials Project"}], "energy_above_that_mixture_meV_per_atom": -3}, "measured": ["Measured at 153 K: a = 13.319 Å, b = 4.036 Å, c = 10.105 Å and β = 91.27° (Tougait et al., Acta Crystallographica C, 2003; COD 2013470). The relaxed volume is 0.7% smaller. In the measured cell, the relaxed fractional coordinates put every atom within 0.04 Å of its measured place.", "Measured: volume 27.15 Å³/atom (153 K, diffraction)."], "structure": {"cell": {"a": 13.299, "b": 4.03, "c": 10.064, "beta": 91.69}, "sites": [["Mn", "2a", 0, 0, 0], ["Mn", "2c", 0, 0, 0.5], ["Sb", "4i", 0.2938, 0, 0.1849], ["Se", "4i", 0.072, 0, 0.7581], ["Se", "4i", 0.3626, 0, 0.9445], ["I", "4i", 0.3642, 0, 0.5745]], "relaxed_in": "r²SCAN+rVV10", "before_relaxation": {"source": "a measured one from the Crystallography Open Database", "space_group": "C2/m", "cell": {"a": 13.319, "b": 4.036, "c": 10.105, "beta": 91.27}, "sites": [["Mn", "2a", 0, 0, 0], ["Mn", "2c", 0, 0, 0.5], ["Sb", "4i", 0.2939, 0, 0.1848], ["Se", "4i", 0.0744, 0, 0.758], ["Se", "4i", 0.3611, 0, 0.9452], ["I", "4i", 0.3634, 0, 0.5771]]}}, "notes_on_the_results": {"notes": ["Through its 6 Se, Mn1 shares edges with 2 Mn and 6 Sb, and corners with 2 Mn (Mn–Se–Mn 138°) and 4 Sb. Through its 2 Se and 4 I, Mn2 shares edges with 2 Mn, and corners with 2 Mn (Mn–Se–Mn 138°) and 4 Sb. Through its 5 Se, Sb shares edges with 3 Mn and 4 Sb, and corners with 4 Mn.", "The strongest bonds, judged by their lengths, form layers, and the shortest contact between those is Sb–Se at 3.15 Å. The longer bonds between the layers would make it count as three-dimensional if all were about 0.1 Å shorter, so calling it layered says little about how firmly the layers hold.", "The formation energy is relative to antiferromagnetic δ-Mn (lower in r²SCAN+rVV10 than its usual form), rhombohedral Sb, trigonal Se and solid I₂.", "The relaxed crystal is itself among the listed phases, one from the Materials Project, and the Materials Project or the COD lists a sample in its space group.", "Its band edges weren't searched for again with spin–orbit coupling, so its gap with that may be too wide."]}, "run_times": {"relaxation_and_ground_state": ["r²SCAN+rVV10 single point (10 atoms, 40 k-points, spin-polarised): 20 s on 4 vCPUs (AMD EPYC).", "r²SCAN+rVV10 single point, 15 runs (spin-polarised): from 8 s (10 atoms, 80 k-points, light settings) to 29 s (40 atoms, 24 k-points, light settings) on 16 vCPUs (AMD EPYC), summing to 4.0 min.", "r²SCAN+rVV10 relaxation, 5 runs (spin-polarised): from 18 s (10 atoms, 192 k-points, 2 steps) to 52 s (20 atoms, 96 k-points, 6 steps) on 16 vCPUs (AMD EPYC), summing to 2.4 min.", "r²SCAN+rVV10 single point with band energies, 3 runs (20 atoms, spin-polarised): from 12 s (12 k-points, bands at 14 k-points) to 74 s (96 k-points, bands at 94 k-points) on 16 vCPUs (AMD EPYC), summing to 2.3 min.", "r²SCAN+rVV10+SOC single point with band energies (20 atoms, 12 k-points, bands at 14 k-points): 6.1 min on 16 vCPUs (AMD EPYC).", "Together these used 4.0 vCPU-hours."]}}